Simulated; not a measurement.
{"formula": "CaMn2ZrO6", "space_group": "R3", "property": "magnetocrystalline anisotropy and orbital moments", "method": {"name": "r²SCAN with spin–orbit coupling, in the projected form, by second variation, without the spins' canting", "program": "dft", "known_error": "On insulators with first-row d³ or high-spin d⁵ ions in our tests, it missed the measured anisotropy by up to 0.35 meV per magnetic atom. On eight of those in the DFT code, second variation missed by up to 0.13 meV, which was half of that crystal's measured value, and gave the wrong sign for one with a tiny anisotropy. r²SCAN has no unique form for spins that can tilt. On 60 random magnets with small cells, in the DFT code but with older PAW data and coarser k-meshes, the spin–orbit part in its multicollinear form, which we trust less, differed from the projected form's by a median of 21%, and had the other sign for 6."}, "notes": ["The anisotropy is for 0 K, and includes the dipolar energy. We haven't tested the orbital moments against measurements.", "An element's sites are numbered as they come in the structure.", "The remaining notes are on the crystal's structure and ground state.", "In our tests on oxides, the gap in r²SCAN with a U missed measured ones by 0.5 eV on average, and was about as often too wide as too narrow.", "r²SCAN+U can choose the wrong magnetic order, or give one to a crystal that really has none."], "caution": "Some of these results are doubtful; see the notes after them.", "values": {"anisotropy_constant_MJ_per_m3": 0.031, "anisotropy_energy_meV_per_magnetic_atom": 0.011, "easy_axis": "c", "direction_is_clear_of_the_known_error": false, "spin_magnetisation_T": 0.8, "orbital_moments_μB": {"spins along c": {"Mn1": -0.015, "Mn2": -0.003}, "spins along a": {"Mn1": -0.014, "Mn2": -0.003}}}, "structure": {"cell": {"a": 5.314, "c": 14.244}, "sites": [["Ca", "3a", 0, 0, 0], ["Mn", "3a", 0, 0, 0.2171], ["Mn", "3a", 0, 0, 0.7273], ["Zr", "3a", 0, 0, 0.516], ["O", "9b", 0.0452, 0.3625, 0.7988], ["O", "9b", 0.0833, 0.7438, 0.287]], "relaxed_in": "r²SCAN+U (U = 1.7 eV on Mn)", "starting_structure": "a calculated one from the Alexandria database"}, "ground_state": {"method": "r²SCAN+U", "program": "dft", "energy_above_hull_meV_per_atom": 74, "magnetic_order": "ferromagnetic"}, "notes_on_the_results": {"notes": ["Spin–orbit coupling is added to the collinear state by second variation. In r²SCAN the spin moments within atomic spheres are Mn1 2.84, Mn2 3.96, O1 0.03 μB. This calculation leaves out the U, so its moments and gap differ from the ground state's. Without spin–orbit coupling, and on a rough k-mesh, the gap is about 0.7 eV.", "The easy axis comes out as c. Spins at right angles to it, along a, cost 0.0113 meV per magnetic atom more, so K = 0.0312 MJ/m³, to within about 0.0310 from the k-points and their smearing. K is too near its error, so which direction is easier isn't settled.", "In meV per magnetic atom, the energy along a less that along c is made of +0.0098 from spin–orbit coupling in second variation and +0.0016 from the dipolar fields between the atoms (without a sample's shape). Half the change in each element's spin–orbit energy is Ca −0.0001, Mn +0.0124, Zr −0.0023, O −0.0001. That splits what two elements cause together equally between them, and would add up to the first part if second order were exact.", "Orbital moments are means over a site's atoms, projected on orthogonalised (Löwdin) atomic orbitals, in second variation, and positive where parallel to the atom's spin.", "The anisotropy field 2|K|/M would be 0.098 T and the hardness 0.25, but no field, magnetic hardness or energy product is given as a value, since K's sign isn't settled.", "The dipolar part is summed over the spin density of the run without spin–orbit coupling. It leaves out each atom's field on itself, taking an atom to be all the points that lie nearest to it. With touching spheres as the atoms, it would be +0.0019 meV per magnetic atom, in place of +0.0016.", "In its projected form, r²SCAN sees the spin density only along the direction that is being tested, so a tilt of the spins away from that direction has no exchange field. Symmetry lets the spins cant when they lie along some of these directions. The projected form leaves out the energy of that canting, which can exceed the whole anisotropy, and reverse its sign. Second variation in the multicollinear form, which includes canting but can also give an ion a false anisotropy, above all one of spin ½, would make the whole energy along a less that along c −0.0221 meV per magnetic atom, in place of +0.0113, and a the easiest direction.", "The finest k-mesh has 1,000 points, with a smearing of 0.05 eV. The directions are compared by their free energies at that smearing. The PAW data and the cutoff, of 594 eV, are the defaults of the DFT code."]}, "run_times": {"this_property": ["r²SCAN single point (10 atoms, 5×5×5 k-mesh, spin-polarised): 16 s on 4 vCPUs (Intel Xeon).", "NumPy and SciPy, dipolar sum over the spin density: 7 s on 4 vCPUs (Intel Xeon).", "r²SCAN single point with force-theorem magnetic anisotropy, continued from the converged state, 2 runs (10 atoms, 5×5×5 k-mesh, 10×10×10 k-mesh for the non-self-consistent bands, spin-polarised): 2.3 to 2.5 min each on 4 vCPUs (Intel Xeon).", "Together these used 21 vCPU-minutes."]}}